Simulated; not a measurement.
{"formula": "BaBr2", "space_group": "Pnma", "property": "relaxed structure and ground state", "method": {"name": "r²SCANh", "program": "dft", "in_general": "The crystal is relaxed with density functional theory in a plane-wave PAW code, using r²SCANh, a hybrid of r²SCAN with a tenth of exact exchange, with spin. DFT starts from a learned potential's guess (PET-MAD or PET-OMat) where that lies near the starting structure, and from the starting structure too where the guess goes far. A few collinear magnetic orders are tried wherever a moment survives, and the relaxation keeps the starting symmetry unless such an order lowers it. All this is at 0 K, for perfectly ordered crystals, without zero-point energy, spin–orbit coupling, a Hubbard U or long-range dispersion forces. Here r²SCAN relaxes each crystal first and searches its magnetic orders. r²SCANh then relaxes it again on a coarser k-mesh, and its energy is corrected to the usual mesh by the change that r²SCAN shows between the two. That leaves an error of about 2 meV per atom in an insulator, and up to 20 in a metal. Where both functionals give a crystal no moments and a gap of over 0.15 eV, and r²SCAN shows that the coarser mesh displaces its structure, that is corrected in the same way."}, "structure": {"cell": {"a": 8.328, "b": 4.992, "c": 9.979}, "sites": [["Ba", "4c", 0.2482, 0.25, 0.1171], ["Br", "4c", 0.0267, 0.25, 0.8315], ["Br", "4c", 0.1429, 0.25, 0.4295]], "relaxed_in": "r²SCANh", "starting_structure": "a measured one from the Crystallography Open Database", "before_relaxation": {"space_group": "Pnma", "cell": {"a": 8.276, "b": 4.956, "c": 9.919}, "sites": [["Ba", "4c", 0.2447, 0.25, 0.1149], ["Br", "4c", 0.0284, 0.25, 0.8401], ["Br", "4c", 0.1422, 0.25, 0.4272]]}}, "values": {"volume_Å3_per_atom": 34.57, "density_g_per_cm3": 4.76, "formation_energy_eV_per_atom": -2.598, "band_gap_eV": 5.46, "least_direct_gap_eV": 5.46, "magnetic_order": "none"}, "measured": ["Measured at an unlisted temperature: a = 8.276 Å, b = 4.956 Å and c = 9.919 Å (Brackett et al., Journal of Physical Chemistry 67, 2132, 1963; COD 1527183). The relaxed volume is 2.0% larger. In the measured cell, the relaxed fractional coordinates put every atom within 0.09 Å of its measured place."], "notes_on_the_results": {"notes": ["Relaxed BaBr₂: space group Pnma, 12 atoms in the primitive cell, 34.57 Å³ per atom, 4.76 g/cm³", "Neighbours: Ba has 9 Br at 3.24 to 3.78 Å. Br1 has 5 Ba (1 at 3.39, 2 at 3.43 and 2 at 3.78 Å). Br2 has 4 Ba (1 at 3.24, 2 at 3.25 and 1 at 3.32 Å).", "Formation energy: −2.598 eV per atom, from bcc Ba (space group Im-3m) and solid Br₂ (space group Cmce).", "Magnetism: no moments.", "r²SCAN had relaxed the crystal to 34.57 Å³ per atom.", "Band gap (r²SCANh): 5.46 eV, direct, at Γ. On this structure r²SCAN's gap is 4.80 eV, and direct."]}, "run_times": {"this_calculation": ["r²SCAN single point, 4 runs (12 atoms): from 3 s (8 k-points) to 13 s (108 k-points) on 4 vCPUs (AMD EPYC), summing to 38 s.", "r²SCAN relaxation (12 atoms, 24 k-points, 4 steps): 16 s on 4 vCPUs (AMD EPYC).", "r²SCANh relaxation (12 atoms, 8 k-points, 2 steps): 31 s on 16 vCPUs (AMD EPYC).", "r²SCAN single point with band energies (12 atoms, 24 k-points, bands at 54 k-points): 7 s on 16 vCPUs (AMD EPYC).", "r²SCAN single point with band energies (12 atoms, 24 k-points, bands at 14 k-points): 7 s on 4 vCPUs (AMD EPYC).", "r²SCANh single point with band energies (12 atoms, 16 k-points, bands at 1 k-point): 37 s on 16 vCPUs (AMD EPYC).", "Together these used 24 vCPU-minutes."]}}